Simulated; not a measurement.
{"title": "the first reaction of F₂ near the Si–Si dimer bond of (*Si)₂(*SiH)SiH, on Si(100)-(2×1), with one H on each dimer atom (doped with P)", "sort": "an etchant's first reaction at a bond", "process": "chemical etching, by neutral molecules or atoms in a vacuum, with no ions, light or solvent", "equation": "the surface + F₂(g) → F (on a further Si56) + F (on its neighbour Si52), with the surface's Si47–Si56 parted", "notation": "A star marks an atom that is bound to the rest of the solid, a dot a dangling bond, and (g) one molecule or atom in the gas.", "surface": "Si(100)-(2×1), with one H on each dimer atom. P took the place of one Si atom below the surface, two bonds from the reacting atom. The cell is neutral.", "molecules": ["F₂, fluorine"], "method": {"slab": "The slab was cut from the bulk crystal, with 7 atomic layers and an H-capped back. The lowest 2 layers and their H are held. For this record DFT relaxed all but the 32 held atoms of the slab's 80 (Si₅₅PH₂₄), in a periodic cell of 10.87 by 10.87 Å at 90° (1.18 nm²) that is 25 Å high.", "dft": "Plane-wave PAW DFT, with a cutoff of 570 eV (around which the plane waves fade out), a 2×2 mesh of k-points shifted from Γ by 0.5 and 0.5 of a step, Gaussian smearing of 0.01 eV and a dipole correction. Each gas is one molecule in a box, at the same cutoff. Structures were converged on r²SCAN+rVV10's own forces, to 0.03 eV/Å unless a doubt says otherwise, by our optimiser, in which a learned potential only chooses the next point. Each energy is then a single point with a search for lower electronic states, magnetic ones included. The values in HSE06-D3(BJ), rev-vdW-DF2 and RPBE are such single points on r²SCAN+rVV10's structures, and not those methods' own minima or saddles. RPBE has no dispersion term, so can put a state that dispersion binds, as it does a large adsorbed molecule, far too high.", "search": "Paths were searched with the potential PET-MAD (PET-MAD-S 1.6, learned from r²SCAN without spin), with D3(BJ) added. From 3 choices of reacting atoms it relaxed 80 poses with the bonds half made, tried to climb from 16 of them to saddles, and drove the bonds from 10 other starts, and found 10 paths, repeats included. The choices were of these sorts: end on; side on. One of the lowest paths was then tried in DFT. A lower path, or another reaction altogether, may exist. Any barrier between the gas and the path's start wasn't searched for in DFT. Beside those counts, a second search from 40 new starts, with another learned potential, offered DFT no further path. Paths that begin after some other reaction were refused.", "zero_point_terms": "They are harmonic, from the vibrations of 12 atoms at and around the reacting bonds, with all the others held.", "warnings": "The optimiser's points go through the program's interface for dynamics, which can warn of a trajectory's energy whenever the search jumps to an unrelated structure. A real change of electronic state at a given structure shows against its single point, and is then listed as a doubt."}, "known_errors": ["Where 17 saddles from the same search were set against experiments, mostly for small molecules on silicon and metals, r²SCAN+rVV10's energy from the gas was off by 0.38 eV on average (70% of their mean size), and too low in 16. Against seven measured activation energies of eliminations from silanes, halodisilanes and germanes in the gas, r²SCAN+rVV10 with zero-point terms was off by 0.18 eV on average (8%), and missed our mark on the changes between like reactions (0.28 eV off, or about 100% of their mean size). On those molecules ωB97M-V (7%) and CCSD(T) (5%) met our marks. The highest step of one atom's removal didn't predict the measured activation energies of eight whole etches of Si and SiO₂, and missed our mark. Three of those, all by halogens or their atoms, had a stage for which no path to a stable product was found, and the other five were off by 0.8 eV on average (about 80%).", "In a random 44 steps with a whole barrier, a harder search from another seed moved that by a mean 0.04 eV (3%), and lowered no highest saddle by over 0.05 eV, but in two it found only a barrier 0.3 or 0.5 eV (5 or 48%) higher. Of eight with a partial or stray path, it lowered one by 1.05 eV (75% of those barriers' mean). Of 11 with no barrier, it gave a saddle in one. ", "Energies are electronic ones, extrapolated to no smearing, with no zero-point, thermal or entropy terms and no spin–orbit coupling. They hold for this slab and coverage, and the slab's size wasn't varied for this case.", "Only this bond was searched, so the etchant may react more easily at another. ", "One dopant atom in so small a slab is very heavy doping (about 2% of its Si atoms), with no depletion layer. Where its carrier leaves the band for the reacting site, the k-mesh is coarse: in the DFT code a finer one lowered two such barriers on B-doped Si by 0.09 eV (6%)."], "doubts": ["This is the flat monohydride, whereas a wafer that was last cleaned in HF is rougher and richer in H.", "Some of these results are doubtful; see the notes after them."], "reacting_bonds": {"mechanism_searched": "A search for the cleavage of just this bond found no path from the whole etchant and surface. So this one asked only for one F–F bond's parting beside it, and the equation tells what followed.", "how_the_search_began": "side on", "bonds_to_break": ["F81–F82"], "pairs_that_the_search_drew_together": ["Si49–F81", "Si52–F82"], "bonds_free_to_break_or_stay": ["Si49–Si52"]}, "outcome": "No barrier was found along this path. DFT followed it downhill to the reacted state. It starts 1.54 eV below the reactants apart, with the gas's nearest atom 2.3 Å from one of the surface's.", "values": [{"quantity": "barrier from the path's start to its end", "definition": "No saddle was found, in r²SCAN+rVV10. The other methods didn't test that.", "eV": {"r²SCAN+rVV10": 0.0}}, {"quantity": "reaction energy", "definition": "The energy of the path's end less that of the reactants apart. It's negative where the step releases energy. The product is the minimum in which this path ends, and may not be the lowest.", "eV": {"r²SCAN+rVV10": -6.09, "HSE06-D3(BJ)": -5.88, "rev-vdW-DF2": -5.81, "RPBE": -5.35}, "agreement": "The slab's 3 methods with dispersion agree on the sign, and span 0.28 eV, or 5% of r²SCAN+rVV10's value. RPBE, without dispersion, has the same sign as r²SCAN+rVV10.", "zero_point_term_to_add_eV": {"r²SCAN+rVV10": 0.04}}], "states": {"about": "All of these are r²SCAN+rVV10's, unless a key names another method. An atom's number is its place in the cell, and a bonded neighbour is any atom within about 1.3 times the sum of the covalent radii, which at a saddle can be a mere contact. Energies count from the surface before the step, with any arriving gas far away. Stiff vibrations are the harmonic ones above 1300 cm⁻¹, of the atoms around the reacting bonds alone. Bader's charges are left out where their basins were doubtful, and on a slab with covalent bonds between like atoms, where their signs can mislead. Löwdin's are on another scale, and are too positive by the electrons that their orbitals miss, as their mean shows. Atoms' moments are Hirshfeld's. A slab's gap and edges are those of the whole thin slab at its k-points, surface states and underside included, so they aren't the material's own. Those points omit Γ, so they can overstate even the slab's gap, and serve only to compare states. Where a molecule has no bound empty level, its LUMO is a state of its box. The dipole is the whole cell's, and is positive where its positive end is on top.", "in_order": [{"state": "the surface before the step", "is": "a minimum", "lengths_Å": {"Si49–Si52": 2.38}, "stiff_vibrations_per_cm": [2154, 2160], "bonded_neighbours_Å": {"Si49": "H73 1.49, Si48 2.34, Si41 2.35, Si52 2.38", "Si52": "H76 1.49, Si43 2.34, Si44 2.35, Si49 2.38"}, "loewdin_charges_e": {"Si49": 0.14, "Si52": 0.14, "mean of all atoms": 0.04}, "gap_eV": {"r²SCAN+rVV10": 0.0, "HSE06-D3(BJ)": 0.0}, "dipole_e_Å": 0.02}, {"state": "the arriving gas", "is": "a molecule of F₂", "lengths_Å": {"F81–F82": 1.4}, "bonded_neighbours_Å": {"F81": "F82 1.40", "F82": "F81 1.40"}, "loewdin_charges_e": {"F81": 0.02, "F82": 0.02, "mean of all atoms": 0.02}, "homo_lumo_gap_eV": {"r²SCAN+rVV10": 4.73, "HSE06-D3(BJ)": 7.19}}, {"state": "the path's start", "is": "no minimum, but the point from which DFT's free relaxation began, as the potential's search placed it", "energy_eV": -1.54, "lengths_Å": {"F81–F82": 1.99, "Si49–F81": 3.33, "Si52–F82": 3.22, "Si49–Si52": 2.4}}, {"state": "the path's end", "is": "a minimum", "energy_eV": -6.09, "lengths_Å": {"F81–F82": 2.65, "Si49–F81": 3.38, "Si52–F82": 1.66, "Si49–Si52": 2.43}, "stiff_vibrations_per_cm": [2099, 2165], "bonded_neighbours_Å": {"Si49": "H73 1.49, Si41 2.35, Si48 2.37, Si52 2.43", "Si52": "H76 1.50, F82 1.66, Si43 2.39, Si49 2.43, Si44 2.58", "F81": "Si56 1.61", "F82": "Si52 1.66"}, "loewdin_charges_e": {"Si49": 0.12, "Si52": 0.65, "F81": -0.47, "F82": -0.52, "mean of all atoms": 0.04}, "moments_muB": {"cell": 1.0, "Si47": 0.47}, "gap_eV": {"r²SCAN+rVV10": 0.87, "HSE06-D3(BJ)": 1.18}, "dipole_e_Å": -0.45, "other_bonds_since_the_reactants": "Si56–F81 formed, and Si47–Si56 parted"}]}, "structures": {"about": "Positions in Å of the reacting groups and the atoms that hold them, with the vacuum along +z. The minima and saddles are r²SCAN+rVV10's. The slab is periodic in its plane, so two bonded atoms may be printed a cell apart.", "the path's start": "Si41 4.16 6.64 13.73; Si43 4.00 1.44 13.83; Si44 6.67 4.14 13.71; Si48 1.44 4.00 13.85; Si49 3.24 4.89 15.09; Si52 4.94 3.21 15.07; Si56 0.50 2.22 15.08; H73 2.93 5.45 16.43; H76 5.52 2.87 16.39; F81 2.05 3.35 17.79; F82 3.90 2.65 18.06", "the path's end": "Si41 4.18 6.69 13.63; Si43 4.09 1.43 13.80; Si44 6.53 4.10 13.68; Si48 1.47 3.97 13.83; Si49 3.31 4.96 14.95; Si52 4.82 3.10 15.33; Si56 0.94 2.35 15.51; H73 2.88 5.59 16.24; H76 6.08 3.11 16.15; F81 1.33 3.03 16.91; F82 3.90 2.49 16.57"}, "notes_on_the_results": {"doubts": ["By the path's end, Si47–Si56 parted too. The search didn't ask for that, and the energies include it.", "A lower electronic state turned up at the path's end, and was relaxed there. The path itself was followed in a higher one."]}, "run_times": ["r²SCAN+rVV10 relaxation, with the learned potential PET-MAD choosing the steps, 7 runs (80 to 82 atoms): 136 to 729 s each on 16 vCPUs (AMD EPYC, Intel Xeon, Intel Xeon 6975P-C).", "r²SCAN+rVV10 single point, with a search for lower electronic states, 11 runs (80 to 82 atoms): 76 to 464 s each on 16 vCPUs (AMD EPYC, AMD EPYC 9R45, Intel Xeon).", "search for the step's paths with the learned potential PET-MAD and D3(BJ), 2 runs (82 atoms): 452 to 2,907 s each on 16 vCPUs (AMD EPYC).", "starts for a second search with the learned potential PET-MAD and D3(BJ), 2 runs (82 atoms): 151 to 243 s each on 8 vCPUs (AMD EPYC, Intel Xeon).", "searches for saddles and their ends with a learned potential, and not DFT, 2 runs (82 atoms): 46 to 112 s each on one shared H100.", "r²SCAN+rVV10 relaxation of a molecule in the DFT code, with the learned potential PET-MAD choosing the steps (2 atoms): 16 s on 8 vCPUs (AMD EPYC).", "r²SCAN+rVV10 single point of a molecule in the DFT code, with a search for lower electronic states (2 atoms): 18 s on 8 vCPUs (AMD EPYC).", "r²SCAN+rVV10 search for saddles and their ends in the DFT code, with the learned potential PET-MAD choosing the steps, 3 runs (82 atoms): 1,190 to 6,277 s each on 16 vCPUs (AMD EPYC, Intel Xeon).", "search for the lowest product with the learned potential PET-MAD and D3(BJ) (82 atoms): 144 s on 16 vCPUs (Intel Xeon).", "rev-vdW-DF2 single point of a molecule in the DFT code, with a search for lower electronic states (2 atoms): 8 s on 8 vCPUs (AMD EPYC).", "RPBE single point of a molecule in the DFT code, with a search for lower electronic states (2 atoms): 5 s on 8 vCPUs (AMD EPYC).", "HSE06-D3(BJ) single point of a molecule in the DFT code, with a search for lower electronic states (2 atoms): 14 s on 8 vCPUs (AMD EPYC).", "rev-vdW-DF2 single point, with a search for lower electronic states, 3 runs (80 to 82 atoms): 82 to 454 s each on 16 vCPUs (Intel Xeon).", "RPBE single point, with a search for lower electronic states, 3 runs (80 to 82 atoms): 74 to 392 s each on 16 vCPUs (Intel Xeon).", "HSE06-D3(BJ) single point, with a search for lower electronic states, 2 runs (80 to 82 atoms): 208 to 342 s each on 16 vCPUs (AMD EPYC, Intel Xeon).", "r²SCAN+rVV10 force constants by finite differences in the DFT code, 3 runs (80 to 82 atoms): 1,676 to 2,353 s each on 16 vCPUs (AMD EPYC 9755, Intel Xeon Platinum 8375C).", "r²SCAN+rVV10 force constants by finite differences in the DFT code (2 atoms): 20 s on 8 vCPUs (AMD EPYC).", "HSE06-D3(BJ) single point, with a search for lower electronic states (82 atoms): 30 s on one H100.", "search for open lines to the bond with the learned potential PET-MAD and D3(BJ) (82 atoms): 431 s on 16 vCPUs (AMD EPYC).", "r²SCAN+rVV10 search for a direct attack in the DFT code, with the learned potential PET-MAD choosing the steps (82 atoms): 1,075 s on 16 vCPUs (AMD EPYC).", "search for an intact product with the learned potential PET-MAD and D3(BJ) (82 atoms): 251 s on 16 vCPUs (AMD EPYC)."]}